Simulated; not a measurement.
{"formula": "C10H6Br2", "space_group": "Pnma", "property": "orbital make-up of the electronic states", "method": {"name": "r²SCAN+rVV10, with Löwdin's projections of the states", "program": "our DFT code", "known_error": "In our tests on 61 crystals, our DFT code and VASP agreed within 0.05 eV on a centre and 1 point on a share nine times in ten, but another choice of orbitals often changes a share by 10 to 60% of itself, and typically moves a centre by 0.1 eV, or by 0.3 for an early metal's d and 0.7 for a metal's p."}, "notes": ["Our DFT code projects the states on free atoms' orbitals, made orthogonal by Löwdin's method, and our own script averages over energy, so counts and shares are approximate.", "A shell's centre is the mean energy of the middle 80% of its filled states, over all its element's atoms, and its marks are the means around their 10% and 90% points. Its count includes its share of the bonds, so a formally empty shell has one too.", "Energies are from the valence-band top, and states are counted down to −12 eV, or −17 for C 2p and Br 4p. A shell may have gaps between its marks, so its centre is a mean and needn't be a level. Weight in a distant band can pull a mark far out, and the centre too.", "The shares of the highest filled and the lowest empty state are means over any states that are degenerate with them. Those within 0.3 eV can differ, since a flatter band nearby can outweigh that state.", "The rest of the states lies in shells that aren't named, such as most elements' outer s, or in no orbital, as between the atoms.", "These states are calculated without spin–orbit coupling, which would split Br 4p."], "caution": "The crystal's structure or ground state is in some doubt; see the notes after the results.", "values": {"filled_shells": {"C 2p": {"electrons_per_atom": 3.0, "centre_eV": null, "lower_mark_eV": null, "upper_mark_eV": -1.7}, "H 1s": {"electrons_per_atom": 0.6, "centre_eV": -6.13, "lower_mark_eV": -9.5, "upper_mark_eV": -3.9}, "Br 4p": {"electrons_per_atom": 5.0, "centre_eV": -3.29, "lower_mark_eV": -6.5, "upper_mark_eV": -1.8}}, "shares_within_0.3_eV_of_the_valence_band_top_percent": {"C 2p": 78, "Br 4p": 21, "the rest": 1}, "shares_within_0.3_eV_of_the_conduction_band_bottom_percent": {"C 2p": 96, "Br 4p": 1, "the rest": 3}, "shares_of_the_highest_filled_state_percent": {"C 2p": 78, "Br 4p": 21, "the rest": 1}, "shares_of_the_lowest_empty_state_percent": {"C 2p": 96, "Br 4p": 1, "the rest": 4}}, "structure": {"cell": {"a": 8.208, "b": 15.071, "c": 7.132}, "sites": [["C", "4c", 0.0297, 0.25, 0.183], ["C", "4c", 0.2857, 0.25, 0.8513], ["C", "8d", 0.0722, 0.1753, 0.2882], ["C", "8d", 0.1411, 0.2005, 0.4603], ["C", "8d", 0.1947, 0.1443, 0.6008], ["C", "8d", 0.2411, 0.6661, 0.2752], ["H", "4c", 0.3344, 0.25, 0.9927], ["H", "4c", 0.475, 0.25, 0.4546], ["H", "8d", 0.1838, 0.0738, 0.5702], ["H", "8d", 0.2085, 0.6105, 0.3645], ["Br", "8d", 0.037, 0.0582, 0.2081]], "relaxed_in": "r²SCAN+rVV10", "starting_structure": "a measured one from the Crystallography Open Database"}, "ground_state": {"method": "r²SCAN+rVV10", "program": "our DFT code", "energy_above_hull_meV_per_atom": 245, "magnetic_order": "none"}, "notes_on_the_results": {"notes": ["Part of C 2p lies far down, among the s bands, which pull its lower mark down to −12.0 eV, and can pull its centre too, which comes out at −5.98 eV, so neither is given as a value.", "The remaining notes are on the crystal's structure and ground state.", "In our tests on crystals of molecules, so narrow a gap in r²SCAN+rVV10 was typically 25 to 40% narrower than HSE06's, which may itself be too narrow."]}, "run_times": {"this_property": ["Our DFT code, r²SCAN+rVV10 single point with density of states (72 atoms, 36 k-points, 224-point k-mesh for the density of states): 2.2 min on 16 vCPUs (AMD EPYC)."]}}